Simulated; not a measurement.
{"material": "amorphous SiO₂/largely crystalline HfO₂ with an oxide layer of 75% Sr and 25% Ti", "family": "dipole layers between amorphous silica and largely crystalline hafnia", "design": {"dopant": "Ti", "codopant": "Sr", "share": 75}, "added_cations_1e14_per_cm2": {"Sr": 5.44, "Ti": 1.81}, "method": "Learned potentials made this structure. NEP89 quenched the two films, and PET-MAD relaxed them, and then, with every mass set to 25 u, melted the middle of the stack at 5000 K, held it at 3200 K for 4.5 ps, cooled it to 1400 K in 9 ps and then to 100 K, and relaxed it. r²SCAN at 500 eV (PAW, Γ point, dipole correction) then relaxed it for up to 12 steps, towards 0.12 eV/Å. Atoms tagged 0 stayed where the potentials put them, and those tagged 2 moved as one body. The undoped stacks' and crystalline oxides' values were calculated beforehand in the DFT code, with the same PAW files. A threshold shift is the vacuum step of a blank, which is the same stack with a layer of HfO₂, less this stack's.", "check_against_measurements": "This method missed its check: for six elements, differences between mean shifts were 0.32 V off, where 0.25 was allowed and predicting no change gives 0.44. That supports a large change's direction, and not its size. The other quantities are unchecked. Measured with Sr alone, in other stacks: the most negative of five caps of unknown dose (Kirsch et al., Applied Physics Letters, 2008), whose shifts were 0.25 to 0.6 V in size (Sivasubramani et al., VLSI Symposium 2007). Measured with Ti alone, in other stacks: about +0.25 V for 1 nm of its oxide (Maeng et al., Applied Physics Letters 96, 082905, 2010).", "limits": "There is no silicon channel, gate metal or fixed charge, and the layer was put at the interface by hand. The potentials have no explicit long-range electrostatics. PET-MAD's energies favour large dipoles more than r²SCAN's do, so it probably exaggerates differences between layers. The slab's free faces can set its gap. The melt's height is fixed by an assumed volume for each oxide, which the added thickness mostly repeats.", "note": "This is one small glass. Its step scatters from glass to glass by 0.6 to 1.2 V, depending on the layer, so only the mean of many is a prediction. A state's shares are as the DFT code divides it among the atoms, and another division would give other shares.", "zero_of_the_shifts": "The blank only adds HfO₂ to HfO₂, which should shift nothing, yet its vacuum step lies 0.26 ± 0.05 V from that of the stack with no layer, for an unknown cause. So the zero of these shifts is unsure by about that much, and those from the blank were mostly more negative than the measured ones.", "threshold_shift_of_all_cells_V": {"mean": -0.927, "standard_error": 0.08, "cells": 128, "mean_from_the_stack_with_no_layer": -0.662}, "r2SCAN": {"vacuum_step_hafnia_less_silica_eV": -2.296, "slab_gap_eV": 0.345, "highest_filled_state_shares": {"Si": 0.05, "O": 0.95, "Hf": 0.0, "Sr": 0.0, "Ti": 0.0}, "lowest_empty_state_shares": {"Si": 0.01, "O": 0.19, "Hf": 0.03, "Sr": 0.01, "Ti": 0.76}, "threshold_shift_V": 0.696, "largest_force_left_eV_per_angstrom": 0.105, "dopants": {"Sr": {"effective_coordination_number": 5.1, "oxygen_bond_angstrom": 2.548, "share_of_its_oxygens_on_Si": 0.56, "share_of_its_oxygens_on_Hf": 0.59}, "Ti": {"effective_coordination_number": 4.01, "oxygen_bond_angstrom": 1.848, "share_of_its_oxygens_on_Si": 0.56, "share_of_its_oxygens_on_Hf": 0.56}}, "Si_O_Si_bridges": 40, "oxygens_on_one_Si": 16, "O_O_bonds": 0}, "structure_from_the_learned_potentials": {"cell_angstrom": [10.5, 10.5, 29.0], "elements": "Si Si Si Si O Si O O O O O O O O Si O Si O O O O Si Si O Si O Si Si O Si O Si O O Si O O Si Si O Si O O O Si O Si O O O O O O O O Si O O O Si O O O O O O Si O O O Si O O O O Hf Hf Hf O O Hf O Hf O Hf O O Hf O O Hf Hf O O Hf Hf O O Hf Hf O O O O Hf O O Hf O Hf O O Hf O O O O O O O Hf O O O O Hf Hf O O O O O Hf Hf O O O O O O O O Hf Hf Sr Sr O Sr O O O O Sr O O Ti Sr Sr O O Ti O", "tags": "101101010100101010011001100100000010100100011100110111110010110101011110122222222111122111122121111111221112212121212212111211212211122212122222111111111111111111", "positions_angstrom": [[5.056, 1.024, 11.103], [0.029, 0.477, 6.233], [4.647, 4.416, 15.216], [1.476, 4.12, 10.805], [0.359, 4.674, 5.593], [9.452, 2.811, 11.273], [9.82, 3.483, 7.615], [9.064, 1.281, 11.737], [0.684, 6.24, 7.803], [6.655, 1.055, 10.978], [0.181, 1.954, 5.581], [3.672, 9.9, 7.885], [0.116, 7.468, 10.104], [10.15, 7.222, 5.604], [4.345, 3.813, 9.53], [7.643, 7.976, 5.682], [10.326, 6.166, 9.153], [6.54, 6.491, 7.48], [8.519, 3.264, 5.313], [4.502, 10.208, 10.313], [1.626, 9.112, 11.782], [5.299, 6.483, 8.492], [2.772, 0.63, 7.283], [1.819, 4.587, 12.35], [7.99, 0.15, 11.185], [7.267, 3.893, 7.535], [9.726, 9.904, 8.753], [3.009, 5.438, 13.193], [4.418, 3.445, 7.984], [9.18, 8.419, 6.109], [9.658, 9.838, 5.433], [4.358, 3.107, 6.414], [4.987, 6.878, 5.402], [2.139, 1.494, 8.511], [10.392, 2.647, 16.784], [1.559, 10.446, 6.441], [4.528, 0.786, 12.631], [0.732, 6.16, 6.173], [6.57, 6.749, 5.892], [5.2, 7.942, 9.249], [3.713, 6.039, 6.064], [9.44, 8.628, 7.728], [3.912, 6.239, 7.668], [4.658, 2.531, 10.527], [4.002, 9.11, 9.231], [0.34, 7.991, 13.746], [8.556, 4.02, 8.49], [9.779, 0.637, 7.677], [2.403, 0.346, 17.936], [0.062, 2.531, 18.422], [2.232, 6.563, 5.671], [0.635, 2.733, 11.083], [5.284, 5.226, 9.618], [7.745, 9.489, 12.228], [8.62, 3.193, 9.903], [1.269, 8.621, 10.3], [7.074, 5.351, 5.242], [8.817, 5.601, 8.813], [9.11, 3.764, 12.521], [9.993, 3.36, 6.004], [0.368, 5.036, 10.163], [5.782, 3.321, 15.605], [3.708, 4.437, 5.716], [0.609, 9.871, 9.543], [3.584, 1.677, 6.325], [8.796, 2.674, 16.463], [7.146, 3.866, 5.91], [2.833, 4.186, 9.981], [2.693, 8.246, 9.651], [8.476, 10.078, 9.747], [1.403, 9.124, 13.384], [5.812, 2.971, 5.68], [2.754, 8.499, 19.081], [0.691, 6.627, 23.705], [7.695, 6.626, 23.698], [4.194, 0.008, 22.228], [5.944, 2.672, 23.328], [7.694, 0.01, 22.229], [5.944, 4.143, 21.936], [9.446, 6.671, 21.743], [9.443, 2.672, 23.335], [3.509, 4.193, 16.364], [2.006, 0.024, 15.794], [7.615, 0.199, 20.078], [0.866, 9.486, 18.515], [5.945, 6.67, 21.742], [9.445, 4.143, 21.944], [6.078, 6.515, 19.508], [0.831, 0.08, 13.91], [7.703, 8.384, 16.481], [7.876, 4.269, 17.546], [7.694, 5.257, 22.225], [7.69, 3.82, 23.756], [0.761, 5.335, 20.154], [0.694, 5.259, 22.231], [9.468, 6.364, 19.646], [0.612, 1.438, 16.062], [5.597, 8.304, 18.672], [4.979, 1.592, 16.418], [4.157, 9.702, 18.378], [4.759, 2.446, 18.324], [0.576, 4.014, 16.154], [2.441, 1.423, 21.746], [2.443, 9.396, 21.944], [9.345, 1.324, 19.572], [0.382, 7.782, 19.426], [7.714, 2.653, 19.045], [0.692, 0.01, 22.231], [5.946, 1.42, 21.745], [6.948, 6.721, 15.533], [2.44, 6.674, 21.747], [9.362, 10.272, 18.231], [4.194, 5.258, 22.227], [2.05, 6.112, 17.695], [4.196, 6.624, 23.701], [2.869, 9.304, 14.168], [9.443, 9.394, 21.939], [4.195, 3.817, 23.754], [0.604, 0.362, 20.093], [5.945, 9.392, 21.939], [6.04, 1.573, 19.588], [7.855, 7.022, 13.846], [7.957, 7.75, 19.402], [0.693, 1.377, 23.706], [6.156, 0.739, 15.009], [7.534, 9.277, 18.224], [2.444, 2.672, 23.331], [6.441, 5.704, 17.703], [7.692, 9.068, 23.756], [0.691, 9.07, 23.756], [4.184, 9.97, 16.32], [3.393, 1.541, 15.225], [2.282, 6.609, 19.598], [2.443, 7.922, 23.332], [4.194, 9.067, 23.755], [0.694, 3.82, 23.758], [9.395, 5.301, 18.005], [7.694, 1.377, 23.705], [4.369, 0.314, 20.048], [4.193, 1.375, 23.7], [2.444, 4.144, 21.942], [9.443, 1.423, 21.749], [5.944, 7.92, 23.328], [9.443, 7.921, 23.329], [2.377, 2.005, 13.074], [7.71, 2.706, 14.249], [3.905, 4.12, 13.76], [2.405, 2.265, 19.454], [6.098, 0.317, 17.921], [7.654, 5.323, 20.127], [5.187, 5.91, 15.091], [8.011, 5.033, 15.626], [8.866, 9.296, 14.357], [5.672, 8.643, 14.198], [4.175, 5.777, 19.972], [1.988, 5.152, 16.229], [6.014, 7.521, 12.112], [9.943, 5.754, 13.732], [3.822, 6.49, 12.394], [0.914, 9.081, 16.605], [4.778, 10.07, 14.34], [2.105, 5.864, 14.528]]}, "structure_after_r2SCAN": {"cell_angstrom": [10.5, 10.5, 29.0], "elements": "Si Si Si Si O Si O O O O O O O O Si O Si O O O O Si Si O Si O Si Si O Si O Si O O Si O O Si Si O Si O O O Si O Si O O O O O O O O Si O O O Si O O O O O O Si O O O Si O O O O Hf Hf Hf O O Hf O Hf O Hf O O Hf O O Hf Hf O O Hf Hf O O Hf Hf O O O O Hf O O Hf O Hf O O Hf O O O O O O O Hf O O O O Hf Hf O O O O O Hf Hf O O O O O O O O Hf Hf Sr Sr O Sr O O O O Sr O O Ti Sr Sr O O Ti O", "tags": "101101010100101010011001100100000010100100011100110111110010110101011110122222222111122111122121111111221112212121212212111211212211122212122222111111111111111111", "positions_angstrom": [[5.013, 1.022, 11.06], [0.029, 0.477, 6.233], [4.549, 4.469, 15.167], [1.46, 4.098, 10.728], [0.359, 4.674, 5.593], [9.424, 2.83, 11.245], [9.82, 3.483, 7.615], [9.019, 1.313, 11.728], [0.684, 6.24, 7.803], [6.617, 1.104, 10.952], [0.181, 1.954, 5.581], [3.672, 9.9, 7.885], [0.087, 7.464, 10.084], [10.15, 7.222, 5.604], [4.314, 3.821, 9.51], [7.643, 7.976, 5.682], [10.319, 6.163, 9.141], [6.54, 6.491, 7.48], [8.519, 3.264, 5.313], [4.52, 10.154, 10.321], [1.663, 8.995, 11.759], [5.299, 6.483, 8.492], [2.772, 0.63, 7.283], [1.885, 4.491, 12.27], [7.956, 0.191, 11.157], [7.267, 3.893, 7.535], [9.726, 9.904, 8.753], [3.054, 5.399, 13.059], [4.418, 3.445, 7.984], [9.18, 8.419, 6.109], [9.658, 9.838, 5.433], [4.358, 3.107, 6.414], [4.987, 6.878, 5.402], [2.139, 1.494, 8.511], [10.179, 2.773, 16.529], [1.559, 10.446, 6.441], [4.471, 0.755, 12.583], [0.732, 6.16, 6.173], [6.57, 6.749, 5.892], [5.196, 7.94, 9.248], [3.713, 6.039, 6.064], [9.44, 8.628, 7.728], [3.912, 6.239, 7.668], [4.595, 2.545, 10.545], [3.983, 9.099, 9.205], [0.263, 7.939, 13.71], [8.556, 4.02, 8.49], [9.779, 0.637, 7.677], [2.13, 0.435, 17.779], [-0.198, 2.598, 18.17], [2.232, 6.563, 5.671], [0.587, 2.73, 11.031], [5.279, 5.222, 9.61], [7.677, 9.584, 12.25], [8.577, 3.194, 9.893], [1.26, 8.593, 10.265], [7.074, 5.351, 5.242], [8.817, 5.601, 8.813], [9.046, 3.776, 12.487], [9.993, 3.36, 6.004], [0.335, 5.041, 10.169], [5.71, 3.412, 15.644], [3.708, 4.437, 5.716], [0.578, 9.872, 9.591], [3.584, 1.677, 6.325], [8.597, 2.786, 16.153], [7.146, 3.866, 5.91], [2.794, 4.212, 9.883], [2.674, 8.224, 9.596], [8.456, 10.084, 9.742], [1.334, 9.052, 13.328], [5.812, 2.971, 5.68], [2.453, 8.613, 18.959], [0.412, 6.782, 23.549], [7.415, 6.782, 23.542], [3.914, 0.163, 22.071], [5.664, 2.828, 23.172], [7.414, 0.165, 22.073], [5.664, 4.298, 21.779], [9.166, 6.827, 21.586], [9.163, 2.827, 23.178], [3.326, 4.127, 16.209], [1.808, 0.117, 15.664], [7.352, 0.338, 19.934], [0.57, 9.591, 18.356], [5.665, 6.826, 21.586], [9.165, 4.298, 21.788], [5.808, 6.6, 19.34], [0.73, 0.032, 13.758], [7.505, 8.501, 16.362], [7.565, 4.342, 17.231], [7.415, 5.413, 22.069], [7.41, 3.975, 23.599], [0.488, 5.438, 19.989], [0.414, 5.415, 22.074], [9.177, 6.42, 19.46], [0.467, 1.613, 15.78], [5.326, 8.408, 18.537], [4.752, 1.679, 16.324], [3.885, 9.792, 18.284], [4.456, 2.541, 18.219], [0.366, 4.182, 15.98], [2.161, 1.578, 21.589], [2.163, 9.551, 21.788], [9.068, 1.455, 19.375], [0.092, 7.836, 19.155], [7.436, 2.741, 18.794], [0.412, 0.165, 22.074], [5.666, 1.575, 21.589], [6.706, 6.938, 15.309], [2.16, 6.829, 21.591], [9.075, 10.394, 18.074], [3.914, 5.414, 22.07], [1.962, 6.194, 17.517], [3.916, 6.78, 23.544], [2.752, 9.286, 14.162], [9.163, 9.55, 21.783], [3.915, 3.973, 23.597], [0.32, 0.484, 19.926], [5.665, 9.547, 21.782], [5.778, 1.705, 19.448], [7.704, 7.15, 13.678], [7.686, 7.838, 19.237], [0.413, 1.533, 23.549], [5.947, 0.784, 14.958], [7.26, 9.377, 18.094], [2.164, 2.827, 23.174], [6.158, 5.76, 17.579], [7.412, 9.224, 23.599], [0.411, 9.225, 23.6], [3.965, 10.05, 16.242], [3.233, 1.576, 15.058], [2.006, 6.705, 19.422], [2.163, 8.078, 23.176], [3.915, 9.222, 23.598], [0.414, 3.975, 23.602], [9.069, 5.346, 17.839], [7.414, 1.532, 23.548], [4.092, 0.435, 19.92], [3.913, 1.531, 23.543], [2.164, 4.3, 21.785], [9.163, 1.578, 21.592], [5.664, 8.076, 23.172], [9.163, 8.076, 23.172], [2.279, 1.929, 12.853], [7.428, 2.657, 13.968], [3.992, 4.115, 13.651], [2.122, 2.38, 19.283], [5.825, 0.429, 17.807], [7.374, 5.444, 20.014], [4.951, 6.001, 15.1], [7.766, 5.215, 15.417], [8.9, 9.359, 14.347], [5.512, 8.615, 14.189], [3.896, 5.881, 19.844], [1.876, 5.204, 16.057], [5.96, 7.683, 11.932], [9.732, 5.746, 13.752], [3.854, 6.461, 12.255], [0.569, 9.248, 16.431], [4.63, 10.081, 14.292], [2.128, 5.858, 14.372]]}, "run_times": ["melt and quench of 2 cells with the learned potential PET-MAD, 64 runs (162 atoms): 2,042 to 5,028 s each on 4 vCPUs (AMD EPYC, Intel Xeon).", "r²SCAN relaxation, 128 runs (162 atoms): 118 to 1,230 s each on 16 vCPUs (AMD EPYC, Intel Xeon).", "HSE06 single point, 4 runs (162 atoms): 370 to 527 s each on 16 vCPUs (AMD EPYC)."]}